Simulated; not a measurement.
{"formula": "In3PO4", "space_group": "P6_3", "property": "point defect", "of": {"defect": "O vacancy", "site": ["O", "2b", "1/3", "2/3", 0.1896]}, "method": {"name": "HSE06 supercell at one k-point, with the atoms held where r²SCAN left them after a search in PBEsol, and corrected for its size", "program": "VASP 6.6.1, with our DFT code for the band gap and the permittivities, and pydefect 0.10.1 for the correction", "known_error": "Seven anion vacancies' levels were 0.5 eV from measured ones on average."}, "notes": ["Charges from +2 to 0 were calculated, in a supercell of 48 atoms whose images lie 9.6 Å apart. There, at one mean-value k-point, away from Γ, VASP relaxed five defect structures with PBEsol, and then, with r²SCAN, the best at each charge that the defect held. A relaxation stops, often at its first step in the second functional, once it is predicted to gain under 4 meV more in the first or 8 meV in the second, and that gain is counted. One that runs out of steps may have up to 50 meV left. The size correction (after Kumagai and Oba) uses a static permittivity of 19.4 to 19.8 by axis. Of two sites it is on the one that is lowest at a charge of +2, by 0.05 eV in PBEsol. Its other charges were started only there, and on another site its levels may differ.", "VASP then ran HSE06 on one of the defect's structures and on the perfect cell, with the atoms held. Those are the states that were stable in r²SCAN or might become so, and the hybrid hasn't tested any other charge. The valence-band top is the perfect cell's highest level, moved by r²SCAN's step from its k-point to the true top, and the gap of 1.2 eV is HSE06's by our DFT code.", "The remaining notes are on the crystal's structure and ground state.", "The gap of an oxide of Zn, Cd, In or tetravalent Sn in r²SCAN is often half the real one."], "caution": "Some of these results are doubtful; see the notes after them.", "structure": {"cell": {"a": 8.324, "c": 4.835}, "sites": [["In", "6c", 0.0871, 0.351, 0], ["P", "2b", "1/3", "2/3", 0.5107], ["O", "2b", "1/3", "2/3", 0.1896], ["O", "6c", 0.1319, 0.5513, 0.6177]], "relaxed_in": "r²SCAN", "starting_structure": "a calculated one, made by putting other elements into a structure from the Materials Project or the Crystallography Open Database and relaxing it with the learned potential PET-OMat"}, "values": {"host_band_gap_eV": 1.18, "stable_charges": [0], "further_charges_may_be_stable": true, "transition_levels": []}, "ground_state": {"method": "r²SCAN", "program": "our DFT code", "energy_above_hull_meV_per_atom": 51, "magnetic_order": "none"}, "notes_on_the_results": {"notes": ["The defect is neutral at every Fermi level, with no level found in the gap. No positive state was found to be stable in the gap. No negative state was found to be stable in the gap.", "Counting from the valence-band top, the study from r²SCAN's energies, in the same gap, has no level in the gap.", "At a charge of 0, its nearest P (at first 1.55 Å away) moves about 0.2 Å inwards.", "No run was made at a negative charge, since the search stops where PBEsol shows no level of the defect's own for more electrons, so such a state isn't ruled out.", "The study in r²SCAN has these doubts, which the hybrid hasn't tested. At a charge of +2, the P that has lost its O may regain a fourth bond by sharing an anion from nearby. Two thirds of such vacancies relaxed to that form in our runs, but no starting structure had it, and this one may have missed it. Of eight that missed it and were repeated in a larger supercell, two reached it there, in zircon-type YVO₄ and ScVO₄, and their energies fell by 1.7 and 1.0 eV. So here the energy at +2 may be too high, and a level too low or missing."]}, "run_times": {"this_property": ["Our DFT code, r²SCAN single point (16 atoms, 45 k-points): 10 s on 4 vCPUs (Intel Xeon).", "Our DFT code, HSE06 single point with band energies (16 atoms, 96 k-points, bands at 4 k-points): 3.0 min on 16 vCPUs (AMD EPYC).", "Our DFT code, r²SCAN single point with band energies (16 atoms, 96 k-points, bands at 4 k-points): 21 s on 4 vCPUs (AMD EPYC).", "Our DFT code, r²SCAN DFPT Γ-point phonons, permittivity and Born charges with their ground state (16 atoms, 96 k-points, further k-points of its own for the field's response): 85 s on 16 vCPUs (AMD EPYC).", "pydefect, finite-size charge corrections, 4 runs: 2 to 3 s each on 4 vCPUs (AMD EPYC), summing to 10 s.", "Its runs, timed or not, include those on the perfect crystal, and the semilocal search for the defect's structures."]}}